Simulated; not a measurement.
{"formula": "ErFe3(BO3)4", "space_group": "R32", "property": "dielectric response", "method": {"name": "r²SCAN+U (U = 2.5 eV on Fe) finite displacements for the vibrations and the Born charges, by forces and Berry phases, and HSE06 perturbation theory for the electronic permittivity, at 0 K, in its magnetic order", "program": "our DFT code", "known_error": "In our tests of this method on magnetic insulators in which HSE06 gave a value, most of them with a U, the electronic permittivity was typically 5% from the measured one (12 crystals, whose mean errors reached 10%), and the static one typically 7% (15, many measured at room temperature, whose mean errors reached 21%), but no tested crystal had 4f in the core."}, "notes": ["Perturbation theory here doesn't take r²SCAN with spin, so the electronic permittivity is HSE06's, on the same structure.", "The indices and the reflectance, at normal incidence, hold well below the gap and above the vibrations, and the polarisability is by Clausius and Mossotti's relation. A single permittivity is a mean over directions, and the single index and the reflectance follow from the mean electronic permittivity. The principal indices are listed lowest first, and the birefringence is their spread.", "Tensors have x along a and y in the plane of a and b, and a Born tensor is that of the atom at its site's listed position, with a row for each direction of the field. An element's sites are numbered in the structure's order.", "The listed frequencies are harmonic, at Γ and transverse, with each degenerate set given once. Stability away from Γ wasn't calculated.", "The static permittivity is for a cell that keeps its shape, so it leaves out any part from a piezoelectric strain.", "The remaining notes are on the crystal's structure and ground state.", "Er is calculated as trivalent, with its 4f electrons held in the core, so their moment and levels are left out. Its PAW file is pslibrary's, regenerated with an added f projector that was set by agreement with VASP.", "In our tests on oxides, the gap in r²SCAN with a U missed measured ones by 0.5 eV on average, and was about as often too wide as too narrow.", "r²SCAN+U can choose the wrong magnetic order, or give one to a crystal that really has none."], "values": {"static_permittivity": 14.2, "electronic_permittivity": 3.83, "ionic_permittivity": 10.4, "refractive_index": 1.96, "principal_refractive_indices": [1.906, 1.984, 1.984], "birefringence": 0.077, "reflectance_below_the_gap": 0.105, "electronic_polarisability_Å3_per_formula_unit": 23.0, "static_permittivity_tensor": [[12.9, 0, 0], [0, 12.9, 0], [0, 0, 16.8]], "electronic_permittivity_tensor": [[3.93, 0, 0], [0, 3.93, 0], [0, 0, 3.63]], "born_charges_e": [{"site": "Er", "mean": 3.9, "tensor": [[3.85, 0, 0], [0, 3.85, 0], [0, 0, 3.99]]}, {"site": "Fe", "mean": 3.8, "tensor": [[3.69, 0, 0], [0, 3.68, 0.05], [0, -0.01, 4.03]]}, {"site": "B1", "mean": 2.64, "tensor": [[3.6, 0, 0], [0, 3.6, 0], [0, 0, 0.72]]}, {"site": "B2", "mean": 2.45, "tensor": [[3.21, 0, 0], [0, 3.19, 0.07], [0, 0.3, 0.96]]}, {"site": "O1", "mean": -2.15, "tensor": [[-3.22, 0, 0], [0, -1.59, -0.52], [0, -0.51, -1.63]]}, {"site": "O2", "mean": -2.12, "tensor": [[-3.1, 0, 0], [0, -1.62, -0.31], [0, -0.41, -1.63]]}, {"site": "O3", "mean": -2.08, "tensor": [[-2.18, -0.54, -0.67], [-0.59, -2.42, -0.08], [-0.6, -0.06, -1.65]]}], "infrared_active_frequencies_cm-1": [52, 88, 158, 159, 181, 198, 206, 227, 245, 268, 272, 273, 312, 340, 372, 392, 397, 402, 445, 578, 625, 633, 670, 681, 730, 733, 966, 1234, 1254, 1268, 1290], "permittivity_that_each_adds": [2.05, 1.46, 0.27, 0.01, 0.08, 0.2, 0.22, 0.18, 0.36, 0.1, 1.26, 0.74, 0.41, 0.4, 0.26, 0.83, 0.32, 0.14, 0.01, 0.0, 0.0, 0.0, 0.04, 0.23, 0.01, 0.03, 0.0, 0.56, 0.03, 0.01, 0.15], "other_optical_frequencies_cm-1": [180, 315, 475, 632, 961, 990, 1266], "highest_polar_longitudinal_frequency_cm-1": 1428}, "structure": {"cell": {"a": 9.535, "c": 7.555}, "sites": [["Er", "3a", 0, 0, 0], ["Fe", "9d", 0.4525, 0, 0], ["B", "3b", 0, 0, 0.5], ["B", "9e", 0.5492, 0, 0.5], ["O", "9e", 0.1439, 0, 0.5], ["O", "9e", 0.4058, 0, 0.5], ["O", "18f", 0.0223, 0.8144, 0.1794]], "relaxed_in": "r²SCAN+U (U = 2.5 eV on Fe)", "starting_structure": "a measured one from the Crystallography Open Database"}, "ground_state": {"method": "r²SCAN+U", "program": "our DFT code", "energy_above_hull_meV_per_atom": 23, "magnetic_order_without_4f_moments": "antiferromagnetic"}, "notes_on_the_results": {"notes": ["Of the 10.4 that the ions add to the mean permittivity, 2.05 comes from the vibration at 52 cm⁻¹ (kinetic energy 46% O, 39% Er and 13% Fe), 1.46 from that at 88 cm⁻¹ (56% Er, 23% O and 18% Fe) and 1.26 from that at 272 cm⁻¹ (72% O and 25% Fe). The polar vibrations' mean frequency, weighted by what each adds and taken over inverse squares, is 100 cm⁻¹.", "The lowest optical vibration's kinetic energy is 46% O, 39% Er and 13% Fe, and the highest one's 72% B and 28% O.", "For comparison, the crystal was relaxed again and calculated wholly in PBEsol, with a U of 3.5 eV on Fe. Its volume there is 0.3% smaller. Its gap on the k-mesh is then 2.11 eV. That gives a mean electronic permittivity of 4.77 and a static one of 16.6, with the lowest vibration at 47 cm⁻¹. That relaxation, and any run in PBEsol with phonons or Berry phases, count in this record's times, but not in its values."]}, "run_times": {"this_property": ["Our DFT code, r²SCAN+U finite-difference Γ-point phonons with their ground state (40 atoms, 50 k-points, spin-polarised): 36 min on 16 vCPUs (AMD EPYC).", "Our DFT code, r²SCAN+U single point with Berry-phase polarisation, 25 runs (40 atoms, 4×4×4 k-mesh, spin-polarised): 16 to 64 s each on 16 vCPUs (AMD EPYC), summing to 23 min.", "Our DFT code, HSE06 single point (40 atoms, 3×3×3 k-mesh, spin-polarised): 6.0 min on 16 vCPUs (AMD EPYC).", "Our DFT code, HSE06 DFPT permittivity and Born charges with their ground state (40 atoms, 3×3×3 k-mesh, spin-polarised): 26 min on 32 vCPUs (AMD EPYC).", "Our DFT code, PBEsol+U single point (40 atoms, 3×3×3 k-mesh, spin-polarised): 35 s on 4 vCPUs (AMD EPYC).", "Our DFT code, PBEsol+U single point (40 atoms, 108 k-points, spin-polarised): 22 s on 16 vCPUs (AMD EPYC).", "Our DFT code, PBEsol+U relaxation (40 atoms, 3×3×3 k-mesh, spin-polarised, 5 steps): 43 s on 16 vCPUs (AMD EPYC).", "Our DFT code, PBEsol+U single point with band energies, 2 runs (40 atoms, 108 k-points, spin-polarised): 62 s (bands at 43 k-points) and 62 s (bands at 28 k-points) on 16 vCPUs (AMD EPYC).", "Our DFT code, PBEsol+U DFPT Γ-point phonons, permittivity and Born charges with their ground state (40 atoms, 50 k-points, 72-point k-mesh for the field's response in a reduced basis, spin-polarised): 66 min on 16 vCPUs (AMD EPYC).", "Together these used 50 vCPU-hours."]}}